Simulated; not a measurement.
{"formula": "KMo2(P2O7)2", "space_group": "P-1", "property": "relaxed structure and formation energy", "method": {"name": "r²SCAN+U (U = 2.7 eV on Mo)", "program": "dft", "known_error": "On oxides and halides with a U in our tests, it missed measured formation enthalpies by 0.03 eV per atom and volumes by 1% on average. Its competing phases and elements may have used any of our builds. Put on one zero, their energies agreed within 0.13 meV per atom in nine of ten, but about one magnetic run in fifty ended in another state."}, "notes": ["The hull is built from a list of measured and predicted phases of these elements, in the same method. Most of those were relaxed by a learned potential and then loosely by DFT, which in a few left the potential's cell as it was.", "The energies of the metals with a U, and of O₂, F₂ and Cl₂, each have a shift that is fitted to measured formation enthalpies.", "A label such as Mo1 counts that element's sites, in the structure's order.", "The formation energy is relative to bcc K, Mo's fitted energy, black P (measured enthalpies usually start from red P or else from white P, which lies higher) and O₂'s fitted energy.", "Our list of phases has no other structure of this formula, so none was compared.", "Its gap is called direct or indirect in the zone of the magnetic cell, which is twice as large as the crystal's primitive cell and folds its bands.", "The gap in r²SCAN+U may be too narrow, but a U on Mo or W can also open a gap in a crystal that is really a metal.", "r²SCAN+U can choose the wrong magnetic order, or give one to a crystal that really has none."], "caution": "Some of these results are doubtful; see the notes after them.", "values": {"formation_energy_eV_per_atom": -2.42, "energy_above_hull_meV_per_atom": 0, "band_gap_eV": 0.88, "gap_is_direct": false, "least_direct_gap_eV": 1.04, "density_g_per_cm3": 3.39, "volume_Å3_per_atom": 13.5, "magnetic_order": "antiferromagnetic", "kind_of_order_is_decided_in_this_method": true, "net_moment_μB_per_formula_unit": 0.0, "dimensions_of_bonding": 3, "is_polar": false, "nearest_neighbours_Å": {"P–O": 1.49, "Mo–O": 1.99, "K–O": 2.61}, "neighbours": {"K": "10 O (4 at 2.61 to 2.74 and 6 at 3.08 to 3.42 Å)", "Mo1": "6 O (2 at 2.10, 2 at 2.11 and 2 at 2.13 Å) [MoO₆ octahedron]", "Mo2": "6 O (2 at 1.99, 2 at 2.00 and 2 at 2.09 Å) [MoO₆ octahedron]", "P1 and P2": "4 O at 1.49 to 1.63 Å", "O1": "1 P at 1.49 Å, 1 Mo at 2.11 Å (P–O–Mo 154°) and 1 K at 3.31 Å", "O2 and O3": "1 P at 1.52 to 1.55 Å, 1 Mo at 2.00 to 2.13 Å (P–O–Mo 130 to 134°) and 1 K at 2.61 to 2.74 Å", "O4": "2 P at 1.58 and 1.63 Å (130° apart)", "O5 and O6": "1 P at 1.49 to 1.53 Å and 1 Mo at 1.99 to 2.10 Å (P–O–Mo 143 to 146°)", "O7": "1 P at 1.54 Å, 1 Mo at 2.09 Å (P–O–Mo 129°) and 2 K at 3.08 and 3.42 Å"}, "shortest_distances_of_other_pairs_Å": {"K–P": 3.49, "K–Mo": 3.85}, "lowest_mixture_of_other_formulas": [{"formula": "KMoP2O7", "space_group": "P2_1/c", "share_of_atoms": 0.524, "formation_energy_eV_per_atom": -2.481, "structure_is_from": "the Materials Project"}, {"formula": "MoP2O7", "space_group": "P2_1", "share_of_atoms": 0.476, "formation_energy_eV_per_atom": -2.345, "structure_is_from": "the Materials Project"}], "energy_above_that_mixture_meV_per_atom": -3}, "structure": {"cell": {"a": 4.924, "b": 7.329, "c": 8.145, "alpha": 90.33, "beta": 93.07, "gamma": 105.04}, "sites": [["K", "1a", 0, 0, 0], ["Mo", "1b", 0, 0, 0.5], ["Mo", "1e", 0.5, 0.5, 0], ["P", "2i", 0.0108, 0.6135, 0.7497], ["P", "2i", 0.373, 0.7615, 0.3015], ["O", "2i", 0.0897, 0.7895, 0.6535], ["O", "2i", 0.1475, 0.3539, 0.0981], ["O", "2i", 0.1759, 0.8898, 0.2999], ["O", "2i", 0.1961, 0.5519, 0.3554], ["O", "2i", 0.2697, 0.5461, 0.8038], ["O", "2i", 0.3864, 0.1893, 0.5725], ["O", "2i", 0.4554, 0.74, 0.1238]], "relaxed_in": "r²SCAN+U (U = 2.7 eV on Mo)", "before_relaxation": {"source": "a calculated one from the Materials Project", "space_group": "P-1", "cell": {"a": 4.999, "b": 7.395, "c": 8.298, "alpha": 90.22, "beta": 93.07, "gamma": 105.34}, "sites": [["K", "1a", 0, 0, 0], ["Mo", "1b", 0, 0, 0.5], ["Mo", "1e", 0.5, 0.5, 0], ["P", "2i", 0.0116, 0.6153, 0.7511], ["P", "2i", 0.3778, 0.7587, 0.3032], ["O", "2i", 0.0927, 0.7923, 0.6568], ["O", "2i", 0.1485, 0.3524, 0.0995], ["O", "2i", 0.191, 0.8922, 0.305], ["O", "2i", 0.193, 0.5494, 0.3545], ["O", "2i", 0.2677, 0.549, 0.8058], ["O", "2i", 0.3807, 0.1998, 0.5737], ["O", "2i", 0.4555, 0.7384, 0.1263]]}}, "notes_on_the_results": {"notes": ["DFT reaches this structure both by itself and after a learned potential has taken the relaxation's first steps. No distortion of lower symmetry was looked for, except any that an order of spins or orbitals brings, so the crystal may be unstable against one.", "Through its 6 O, each Mo shares corners with 6 P. Through its 4 O, each P shares corners with 3 Mo and 1 P (P–O–P 130°). That count leaves out K.", "Occupations of the d shells' natural orbitals, out of 1 for each spin, with U = 2.7 eV on Mo: Mo1, majority 0.98 × 3, 0.26, 0.25 and minority 0.23, 0.22, 0.09, 0.08, 0.07; Mo2, majority 0.98 × 2, 0.34, 0.31, 0.27 and minority 0.31, 0.29, 0.19, 0.15, 0.12.", "The electrons with a U may settle in several states, and this is the lowest that a search found in this cell."]}, "run_times": {"relaxation_and_ground_state": ["The learned potential PET-MAD, first guess at the structure, which DFT may not use (21 atoms): 17 s on 4 vCPUs (Intel Xeon).", "r²SCAN+U single point, 6 runs (spin-polarised): from 22 s (42 atoms, 12 k-points, light settings) to 3.6 min (21 atoms, 144 k-points) on 4 vCPUs, summing to 6.5 min.", "r²SCAN+U single point, 23 runs: from 7 s (21 atoms, 36 k-points, spin-polarised) to 94 s (42 atoms, 72 k-points, spin-polarised) on 16 vCPUs, summing to 13 min.", "r²SCAN+U search for the lowest filling of the orbitals, 2 runs (21 atoms, 12 k-points, spin-polarised, light settings): 2.1 to 2.3 min each on 4 vCPUs.", "r²SCAN+U search for the lowest filling of the orbitals (42 atoms, 6 k-points, spin-polarised, light settings): 3 s on one H100 GPU.", "r²SCAN+U relaxation, 2 runs (21 atoms, spin-polarised): 25 s (36 k-points, 7 steps) and 2.5 min (160 k-points, 13 steps) on 16 vCPUs (Intel Xeon).", "r²SCAN+U single point with band energies (42 atoms, 72 k-points, bands at 161 k-points, spin-polarised): 7 s on one H100 GPU.", "r²SCAN+U single point with band energies (42 atoms, 72 k-points, bands at 70 k-points, spin-polarised): 78 s on 16 vCPUs (Intel Xeon).", "Together these used 5.2 vCPU-hours and 10 s of an H100."]}}